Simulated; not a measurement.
{"formula": "Rb2TeCl4F2", "space_group": "C2/m", "property": "effective masses", "method": {"name": "r²SCAN+rVV10 without spin–orbit coupling or phonons, as the bare bands' conductivity masses, averaged over each edge's carriers at 300 K", "program": "The DFT code and BoltzTraP2 26.3.1", "known_error": "In our tests against HSE06 with spin–orbit coupling, r²SCAN's mean masses were 8% off for the electrons of 12 semiconductors and 13% off for the holes of nine, which were mostly too light."}, "notes": ["A carrier's mass is the harmonic mean over directions.", "The distance to the next band is the least at one k-point, among the states within 0.1 eV of the edge.", "Spin–orbit coupling on its heavy atoms can change the masses markedly.", "Values are capped at 50 mₑ. A heavier mass is only rough, and the interpolation's noise can make it far too light.", "Coordinates of k are in the reciprocal axes of the conventional cell.", "The remaining notes are on the crystal's structure and ground state.", "The gap of a halide in r²SCAN+rVV10 is typically 25 to 35% too narrow, by our tests.", "With spin–orbit coupling a gap in r²SCAN+rVV10 is usually too narrow, so it needn't be nearer the real one than the gap without."], "values": {"electron_mass_mₑ": 1.1, "electron_masses_by_direction_mₑ": {"along b": 0.43, "at 2° from a": 2.9, "at 2° from the normal to the ab plane": "over 50"}, "electron_density_of_states_mass_mₑ": 3.3, "effective_density_of_conduction_states_at_300_K_per_cm3": 1.5e+20, "conduction_bottom_at": "Γ", "distance_to_the_next_conduction_band_eV": 0.42, "hole_mass_mₑ": 2.4, "hole_masses_by_direction_mₑ": {"along b": 0.82, "at 27° from [10−1]": 36, "at 11° from [101]": "over 50"}, "hole_density_of_states_mass_mₑ": 8.3, "effective_density_of_valence_states_at_300_K_per_cm3": 6e+20, "valence_top_at": "near k = (0.05, 0.53, 0.48)", "distance_to_the_next_valence_band_eV": 1.05}, "structure": {"cell": {"a": 11.379, "b": 7.227, "c": 5.659, "beta": 101.15}, "sites": [["Rb", "4i", 0.3316, 0, 0.6816], ["Te", "2a", 0, 0, 0], ["Cl", "8j", 0.1009, 0.2563, 0.796], ["F", "4i", 0.1445, 0, 0.2792]], "relaxed_in": "r²SCAN+rVV10", "starting_structure": "a calculated one from the Alexandria database"}, "ground_state": {"method": "r²SCAN+rVV10", "program": "dft", "energy_above_hull_meV_per_atom": 51, "magnetic_order": "none"}, "notes_on_the_results": {"notes": ["Electrons, whose edge lies at Γ: 0.43 mₑ along b, 2.89 at 2° from a and 110 at 2° from the normal to the ab plane, with a harmonic mean of 1.12. Their density-of-states mass, with all bands and valleys, is 3.29 mₑ. At the edge's own wavevector, the next band lies 0.63 eV higher. Among the states within 0.1 eV of the edge, that vertical distance falls to about 0.42 eV.", "Holes, whose edge lies at a point near k = (0.05, 0.53, 0.48): 0.82 mₑ along b, 35.7 at 27° from [10−1] and 53 at 11° from [101], with a harmonic mean of 2.37. Their density-of-states mass, with all bands and valleys, is 8.28 mₑ. At the edge's own wavevector, the next band lies 1.19 eV lower. Among the states within 0.1 eV of the edge, that vertical distance falls to about 1.05 eV."]}, "run_times": {"this_property": ["r²SCAN+rVV10 single point with band energies, 5 runs (9 atoms, 48 k-points): from 5 s (bands at 254 k-points) to 16 s (bands at 320 k-points) on 16 vCPUs, summing to 52 s.", "r²SCAN+rVV10 single point with band energies (9 atoms, 48 k-points, bands at 1 k-point): 15 s on 4 vCPUs (Intel Xeon).", "BoltzTraP2, band interpolation and Boltzmann transport (9 atoms, 3 bands, 570 irreducible k-points): 4 s on 4 vCPUs (AMD EPYC).", "Together these used 15 vCPU-minutes."]}}